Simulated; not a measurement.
{"formula": "CuSeS", "space_group": "P2/m", "property": "electric field gradients and quadrupole couplings", "method": {"name": "r²SCAN", "program": "dft", "known_error": "In our tests on 74 crystals, 83 quadrupole couplings of various elements lay typically 10% from the measured ones, and within 25% four times in five, though small ones can be far off."}, "notes": ["The gradients are for atoms at rest. Vzz is the tensor's principal value of largest size. A coupling is the size of eQVzz/h, for the isotope's tabulated quadrupole moment Q (Stone, IAEA, INDC(NDS)-0833, 2021). A site's number counts its element's sites in the structure's order."], "caution": "Some of these results are doubtful; see the notes after them.", "values": {"sites": {"Cu1": {"Vzz_1e21_V_per_m2": -1.02, "asymmetry": 0.25, "Vzz_axis": "at 73° to its shortest bond (to Se)", "isotope": "63Cu", "quadrupole_coupling_size_MHz": 5.42, "highest_NQR_line_MHz": 2.74}, "Cu2": {"Vzz_1e21_V_per_m2": -1.4, "asymmetry": 0.35, "Vzz_axis": "at 50° to its shortest bond (to Se)", "isotope": "63Cu", "quadrupole_coupling_size_MHz": 7.45, "highest_NQR_line_MHz": 3.8}, "Se": {"Vzz_1e21_V_per_m2": 38.0, "asymmetry": 0.15}, "S": {"Vzz_1e21_V_per_m2": 18.6, "asymmetry": 0.09, "isotope": "33S", "quadrupole_coupling_size_MHz": 31.2, "highest_NQR_line_MHz": 15.6}}}, "structure": {"cell": {"a": 4.843, "b": 3.679, "c": 6.088, "beta": 90.13}, "sites": [["Cu", "1a", 0, 0, 0], ["Cu", "1h", 0.5, 0.5, 0.5], ["Se", "2m", 0.1879, 0, 0.383], ["S", "2n", 0.3289, 0.5, 0.9013]], "relaxed_in": "r²SCAN", "starting_structure": "a calculated one from the Open Quantum Materials Database"}, "ground_state": {"method": "r²SCAN", "program": "dft", "energy_above_hull_meV_per_atom": 56, "magnetic_order": "none"}, "notes_on_the_results": {"notes": ["At Cu1, a coarser mesh of k-points changes the gradient by 8%.", "By Löwdin's projections, Cu1's d orbitals hold 9.66 electrons, and dxy + dx²−y² − (dxz + dyz)/2 − dz² is −0.03, with z along the axis of Vzz; Cu2's d orbitals hold 9.66 electrons, and dxy + dx²−y² − (dxz + dyz)/2 − dz² is 0.00, with z along the axis of Vzz. These counts move charge from anions to cations, so they compare only between sites with like neighbours, and to about 0.03 electron. A positive imbalance makes Vzz more positive, but uneven p orbitals, which aren't counted, often outweigh it.", "At Se and S, a coarser mesh of k-points may change the gradient by up to a quarter, or by 0.04 × 10²¹ V/m² where it is small."]}, "run_times": {"this_property": ["r²SCAN single point with electric field gradients, 2 runs (6 atoms): 21 s (1,728 k-points) and 40 s (3,600 k-points) on 16 vCPUs (Intel Xeon).", "r²SCAN single point (6 atoms, 800 k-points): 87 s on 4 vCPUs (Intel Xeon).", "Together these used 22 vCPU-minutes."]}}